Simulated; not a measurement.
{"formula": "HfTiPd6", "space_group": "P4/mmm", "property": "electric field gradients and quadrupole couplings", "method": {"name": "r²SCAN", "program": "our DFT code", "known_error": "In our tests on 74 crystals, none a known magnet or with a U, 83 quadrupole couplings lay typically 10% from the measured ones, but small ones can be far off, and in four salts with nearly degenerate d orbitals Fe's Mössbauer splittings were mostly 1.6 to 3 times too large."}, "notes": ["The gradients are for atoms at rest. Vzz is the tensor's principal value of largest size. A coupling is the size of eQVzz/h, for the isotope's tabulated quadrupole moment Q (Stone, IAEA, INDC(NDS)-0833, 2021). A site's number counts its element's sites in the structure's order.", "Spin–orbit coupling is left out, which can move the gradients at and beside Hf. In our tests it moved some heavy elements' by next to nothing, and Bi's in Bi₂Se₃ by over half.", "The gradients are those of the magnetic state, whose order, uneven filling of the orbitals or slight distortion can give a site a gradient or an asymmetry that the structure's symmetry forbids. Where it makes a site's atoms differ, the largest is given. An NQR line leaves out the hyperfine field of that order, which would split it."], "caution": "Some of these results are doubtful; see the notes after them.", "structure": {"cell": {"a": 3.939, "c": 7.874}, "sites": [["Hf", "1a", 0, 0, 0], ["Ti", "1b", 0, 0, 0.5], ["Pd", "1c", 0.5, 0.5, 0], ["Pd", "1d", 0.5, 0.5, 0.5], ["Pd", "4i", 0, 0.5, 0.2551]], "relaxed_in": "r²SCAN", "starting_structure": "a calculated one from the Alexandria database"}, "values": {"sites": {"Hf": {"Vzz_1e21_V_per_m2": -0.39, "asymmetry": 0.0, "isotope": "177Hf", "quadrupole_coupling_size_MHz": 31.9, "highest_NQR_line_MHz": 6.84}, "Ti": {"Vzz_1e21_V_per_m2": 1.3, "asymmetry": 0.0, "Vzz_axis": "along c", "isotope": "49Ti", "quadrupole_coupling_size_MHz": 7.74, "highest_NQR_line_MHz": 1.66}, "Pd1": {"Vzz_1e21_V_per_m2": -10.2, "asymmetry": 0.0, "isotope": "105Pd", "quadrupole_coupling_size_MHz": 163, "highest_NQR_line_MHz": 48.9}, "Pd2": {"Vzz_1e21_V_per_m2": -7.2, "asymmetry": 0.0, "isotope": "105Pd", "quadrupole_coupling_size_MHz": 115, "highest_NQR_line_MHz": 34.5}, "Pd3": {"Vzz_1e21_V_per_m2": -9.08, "asymmetry": 0.01, "isotope": "105Pd", "quadrupole_coupling_size_MHz": 145, "highest_NQR_line_MHz": 43.5}}}, "ground_state": {"method": "r²SCAN", "program": "our DFT code", "energy_above_hull_meV_per_atom": 12, "magnetic_order": "antiferromagnetic", "kind_of_order_is_decided_in_this_method": false}, "notes_on_the_results": {"notes": ["The gradient at Pd1, Pd2 and Pd3 is what is left of large parts that cancel. In our repeats of gradients over 0.3 × 10²¹ V/m² that passed our other checks, our DFT code's and VASP's sizes differed by over a quarter at 3 of 36 sites of Pd and 12 of 55 of Pt.", "At Hf, Pd1, Pd2 and Pd3, a coarser mesh of k-points may change the gradient by up to a quarter, or by 0.04 × 10²¹ V/m² where it is small.", "The remaining notes are on the crystal's structure and ground state.", "The magnetic order is undecided, since the lowest states are too close to rank with confidence. DFT often gives a metal weak moments that the real one lacks, so this one's may not be real."]}, "run_times": {"this_property": ["Our DFT code, r²SCAN single point with electric field gradients, 2 runs (16 atoms, spin-polarised): 46 s (392 k-points) and 76 s (800 k-points) on 16 vCPUs (AMD EPYC)."]}}